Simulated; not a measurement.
{"formula": "V0.238Ti0.762Te2", "space_group": "P-3m1", "property": "random alloy", "of": {"alloy": "V1-xTixTe2", "x": 0.762}, "method": {"name": "r²SCAN+rVV10 on a special quasirandom cell of 63 atoms, at 0 K and without the entropy of mixing", "program": "The DFT code, and icet 4.0 for the arrangement", "known_error": "We have no test on such alloys, and in our tests on eight alloys of two metals, the mixing energy missed the measured or fitted one by 17 meV per atom on average, and by 48 in Cu–Au."}, "notes": ["In our tests on metals, r²SCAN made strong magnets' moments 14% too large on average, and gave moments to many that have no magnetic order, which can also shift a mixing energy.", "Without a U, r²SCAN's gap in a compound with moments on an open d shell can be several times too narrow, or missing.", "The distances are means over each shared site's 6 nearest atoms.", "The formation energy is relative to ω-Ti (lower in r²SCAN+rVV10 than its usual form), bcc V and trigonal Te."], "structure": {"cell": {"a": 3.761, "c": 6.619}, "sites": [[{"V": 0.238, "Ti": 0.762}, "1a", 0, 0, 0], ["Te", "2d", "1/3", "2/3", 0.2564]], "relaxed_in": "r²SCAN+rVV10", "starting_structure": "one between the relaxed VTe2 and TiTe2, both begun in the structure of VTe2, which is a calculated one from the Materials Project"}, "values": {"mixing_energy_meV_per_atom": -4.8, "interaction_parameter_eV_per_shared_site": -0.079, "formation_energy_eV_per_atom": -0.745, "net_spin_moment_μB_per_atom": 0.15, "mean_sizes_of_spin_moments_in_atomic_spheres_μB": {"Ti": 0.08, "V": 1.81}, "density_g_per_cm3": 6.22, "volume_Å3_per_atom": 27.03, "volume_above_vegards_law_percent": 0.2, "mean_nearest_neighbour_distances_Å": {"V–Te": 2.75, "Ti–Te": 2.76}}, "ground_state": {"method": "r²SCAN+rVV10", "program": "dft", "energy_above_hull_meV_per_atom": 18}, "notes_on_the_results": {"notes": ["Among measured and predicted phases the hull is of TiTe2 (P-3m1) and VTe2 (Pa-3), and lies 23 meV per atom below the end members in this structure, from which the mixing energy is taken.", "The mixing energy takes the end members on the cell's own k-points, and would be −4.8 meV per atom with them on their usual meshes. In our tests on small cells of metals, the k-points left errors of up to 4 meV per atom in the mixing energy.", "The cell's spins were started in the ferromagnetic order that was found for VTe2. No other start was tried, so a lower state may exist, and a real alloy's spins may be disordered. The mixing energy is taken from each end member's own lowest state, which for TiTe2 has no moments.", "The structure is the supercell's average, in VTe2's symmetry, and the atoms lie up to 0.13 Å from its sites. A learned potential took the relaxation's first steps, and DFT finished it."]}, "run_times": {"this_property": ["r²SCAN+rVV10 single point, 2 runs (spin-polarised): 12 s (3 atoms, 196 k-points) and 12 s (6 atoms, 324 k-points, light settings) on 4 vCPUs.", "r²SCAN+rVV10 relaxation, 5 runs (spin-polarised): from 6 s (3 atoms, 576 k-points, 2 steps) to 1.9 min (12 atoms, 112 k-points, 10 steps) on 4 vCPUs, summing to 3.2 min.", "r²SCAN+rVV10 relaxation, 4 runs (spin-polarised): from 16 s (6 atoms, 560 k-points, 6 steps) to 1.7 min (12 atoms, 288 k-points, 5 steps) on 16 vCPUs (AMD EPYC), summing to 2.9 min.", "r²SCAN+rVV10 relaxation, 3 runs (6 atoms, spin-polarised): from 4 s (224 k-points, 6 steps) to 6 s (224 k-points, 12 steps) on one H100 GPU, summing to 16 s.", "r²SCAN+rVV10 single point, 18 runs: from 4 s (3 atoms, 648 k-points, light settings) to 67 s (6 atoms, 1,620 k-points, spin-polarised) on 4 vCPUs, summing to 4.4 min.", "r²SCAN+rVV10 single point, 2 runs (12 atoms, 216 k-points, spin-polarised, light settings): 3 s each on one H100 GPU.", "r²SCAN+rVV10 single point (12 atoms, 216 k-points, spin-polarised, light settings): 7 s on 16 vCPUs (AMD EPYC).", "r²SCAN+rVV10 single point with band energies (3 atoms, 2,916 k-points, bands at 727 k-points, spin-polarised): 23 s on 16 vCPUs (Intel Xeon).", "r²SCAN+rVV10 single point with density of states (3 atoms, 2,023 k-points, spin-polarised): 33 s on 16 vCPUs (Intel Xeon).", "r²SCAN+rVV10+SOC single point with density of states (3 atoms, 2,023 k-points): 2.0 min on 16 vCPUs (AMD EPYC).", "The learned potential PET-MAD, first guess at the structure, which DFT may not use (3 atoms): 12 s on 4 vCPUs (AMD EPYC).", "r²SCAN+rVV10 single point, 4 runs (3 atoms): from 6 s (108 k-points, spin-polarised) to 11 s (540 k-points, spin-polarised, light settings) on 4 vCPUs (AMD EPYC), summing to 32 s.", "r²SCAN+rVV10 single point, 3 runs: from 30 s (3 atoms, 1,512 k-points) to 8.8 min (63 atoms, 72 k-points, spin-polarised) on 16 vCPUs, summing to 9.8 min.", "r²SCAN+rVV10 relaxation, 3 runs: from 10 s (3 atoms, 432 k-points, 7 steps) to 11 min (63 atoms, 3×3×3 k-mesh, spin-polarised, 6 steps) on 16 vCPUs (AMD EPYC), summing to 11 min.", "r²SCAN+rVV10 single point with band energies (3 atoms, 540 k-points, bands at 727 k-points): 7 s on 16 vCPUs (Intel Xeon).", "The learned potential PET-OMat, relaxations of the shaken end members, with the choice of their supercell (63 atoms): 35 s on 4 vCPUs (Intel Xeon).", "icet and the learned potential PET-OMat, search for a special quasirandom structure, and its relaxation to start DFT from (63 atoms): 36 s on 4 vCPUs (AMD EPYC).", "Together these used 7.8 vCPU-hours and 22 s of an H100.", "Of these, the runs added for a random alloy's supercell (methods run: r²SCAN+rVV10, a learned potential) used 7.2 vCPU-hours and 22 s of an H100.", "A calculation may also rest on runs that weren't added for it.", "Its runs, timed or not, include those on its pure end members."]}}